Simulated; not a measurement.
{"formula": "La2ScSn2", "space_group": "P4/mbm", "property": "electric field gradients and quadrupole couplings", "method": {"name": "r²SCAN", "program": "dft", "known_error": "In our tests on 74 crystals, none a known magnet or with a U, 83 quadrupole couplings lay typically 10% from the measured ones, but small ones can be far off, and in four salts with nearly degenerate d orbitals Fe's Mössbauer splittings were mostly 1.6 to 3 times too large."}, "notes": ["The gradients are for atoms at rest. Vzz is the tensor's principal value of largest size. A coupling is the size of eQVzz/h, for the isotope's tabulated quadrupole moment Q (Stone, IAEA, INDC(NDS)-0833, 2021).", "Spin–orbit coupling is left out, which can move the gradients at and beside Sn. In our tests it moved some heavy elements' by next to nothing, and Bi's in Bi₂Se₃ by over half.", "The gradients are those of the magnetic state, whose order, uneven filling of the orbitals or slight distortion can give a site a gradient or an asymmetry that the structure's symmetry forbids. Where it makes a site's atoms differ, the largest is given. An NQR line leaves out the hyperfine field of that order, which would split it."], "caution": "Some of these results are doubtful; see the notes after them.", "values": {"sites": {"La": {"Vzz_1e21_V_per_m2": 5.3, "asymmetry": 0.12, "isotope": "139La", "quadrupole_coupling_size_MHz": 26.4, "highest_NQR_line_MHz": 5.64}, "Sc": {"Vzz_1e21_V_per_m2": 3.19, "asymmetry": 0.0, "Vzz_axis": "along c", "isotope": "45Sc", "quadrupole_coupling_size_MHz": 17.0, "highest_NQR_line_MHz": 3.64}, "Sn": {"Vzz_1e21_V_per_m2": 15.4, "asymmetry": 0.28}}}, "structure": {"cell": {"a": 7.984, "c": 4.791}, "sites": [["La", "4g", 0.1727, 0.6727, 0], ["Sc", "2b", 0, 0, 0.5], ["Sn", "4h", 0.3678, 0.8678, 0.5]], "relaxed_in": "r²SCAN", "starting_structure": "a calculated one from the Alexandria database"}, "ground_state": {"method": "r²SCAN", "program": "dft", "energy_above_hull_meV_per_atom": 44, "magnetic_order": "ferromagnetic", "kind_of_order_is_decided_in_this_method": false}, "notes_on_the_results": {"notes": ["At La and Sn, a coarser mesh of k-points may change the gradient by up to a quarter, or by 0.04 × 10²¹ V/m² where it is small.", "The remaining notes are on the crystal's structure and ground state.", "The magnetic order is undecided, since a rougher run with opposed spins, which are slight within the atomic spheres, ended near or below parallel spins and wasn't followed up. DFT often gives a metal weak moments that the real one lacks, so this one's may not be real."]}, "run_times": {"this_property": ["r²SCAN single point with electric field gradients, 2 runs (10 atoms, spin-polarised): 55 s (576 k-points) and 89 s (1,296 k-points) on 16 vCPUs (AMD EPYC)."]}}